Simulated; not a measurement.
{"formula": "Pd5PtIn2", "space_group": "Pbam", "property": "optical response and colour of a metal", "method": {"name": "r²SCAN", "program": "dft", "known_error": "In our tests on 21 metals, its reflectance near 633 nm missed the measured one by 4 percentage points in the median, but by 19 to 28 in copper, TiN and AuAl₂, and in an earlier test by 38 in VN."}, "notes": ["The spectrum is that of independent particles, without local fields or spin–orbit coupling. The free electrons' damping isn't calculated, but taken as 0.1 eV. The transitions between bands are smeared by 0.1 eV, and their lifetimes, which would smooth peaks and dips, are left out.", "A reflectance is a flat surface's at normal incidence, and the colour is that of its mirror reflection in daylight. They and ε are means over polarisations. The film is free-standing and has that mean ε, and the sunlight is AM1.5G. The sphere is far smaller than the wavelength, and a value for a range is a mean over photon energy.", "The lowest plasmon is taken as the first energy at which ε₁ rises through zero with an ε₂ under 2, or under 5 if that zero is sharp."], "structure": {"cell": {"a": 5.649, "b": 11.304, "c": 4.013}, "sites": [["Pd", "2a", 0, 0, 0], ["Pd", "4g", 0.0057, 0.2507, 0], ["Pd", "4h", 0.2459, 0.6249, 0.5], ["Pt", "2c", 0, 0.5, 0], ["In", "4h", 0.2447, 0.8745, 0.5]], "relaxed_in": "r²SCAN", "starting_structure": "a calculated one from the Alexandria database"}, "values": {"unscreened_plasma_energy_of_free_electrons_eV": 4.61, "least_unscreened_plasma_energy_over_polarisations_eV": 4.52, "polarisation_of_plasmon_and_onset": "none, as they are those of the mean ε", "lowest_plasmon_eV": null, "interband_onset_eV": null, "reflectance_percent": {"450 nm": 60, "550 nm": 67, "633 nm": 68, "650 nm": 67}, "permittivity_at_633_nm": {"ε1": -12, "ε2": 31}, "interband_ε2": {"0.5 eV": 38, "0.75 eV": 27, "1 eV": 26, "1.25 eV": 25, "1.5 eV": 31, "2 eV": 29, "3 eV": 11, "5 eV": 5.4}, "plasmonic_quality_−ε1/ε2_at_633_nm": 0.37, "colour_CIELAB": {"L*": 85, "a*": 0, "b*": 6, "C*": 6}, "sunlight_absorbed_by_an_opaque_piece_percent": 36, "daylight_through_a_10_nm_film_percent": 19, "width_of_hyperbolic_range_eV": 0.0, "absorption_of_a_small_sphere_in_water_um2_per_um3": {"400 to 700 nm": 15, "700 to 1350 nm": 4.5}, "mean_interband_ε2_from_800_to_2500_nm": 28}, "ground_state": {"method": "r²SCAN", "program": "dft", "energy_above_hull_meV_per_atom": 23, "magnetic_order": "none"}, "notes_on_the_results": {"notes": ["The free electrons' plasma energy is 4.61 eV (4.7 along a, 4.5 along b and 4.6 along c). The mean ε₁ first rises through zero at 1.21 eV, but with an ε₂ of 26 that is too damped to count as a plasmon. The mean ε has no plasmon up to 24 eV.", "Up to 8 eV, the mean ε₂ of the transitions between bands has local peaks of 38 at 1.8 eV and 7.5 at 4.5 eV. It is already over 1 at 0.3 eV, the lowest energy that is looked at, so no onset is given.", "Between 0.5 and 5 eV, a small sphere of it in water absorbs with its most prominent peak at 3.96 eV, where its cross-section for each volume is 68 μm² per μm³ and ε is −2.1 + 5.9i. By 5 eV that cross-section has risen further, to 88. The sphere's plasmon needs ε₁ near −3.5 and a small ε₂.", "From 6.22 eV to 6.86 eV, ε₁ is negative for one polarisation and positive for another, and that is the widest of several such stretches. But to count as hyperbolic it has to be larger in size than ε₂ in both, and no such range is 0.05 eV wide. Within that stretch it comes nearest at 6.51 eV, where ε is 0.04 + 4.1i along a, 0.08 + 4.0i along b and −0.09 + 4.3i along c."]}, "run_times": {"this_property": ["r²SCAN single point with independent-particle optics (16 atoms, 240 k-points, 120-point k-mesh for the optics, 273 bands, k·p interpolation between the k-points): 7.8 min on 4 vCPUs (Intel Xeon)."]}}